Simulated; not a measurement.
{"formula": "VFe5Ni6", "space_group": "C2/m", "property": "relaxed structure and formation energy", "method": {"name": "r²SCAN", "program": "dft", "known_error": "On magnetic metals in our tests, it missed measured formation enthalpies by 0.08 eV per atom and volumes by 2% on average. Its competing phases and elements may have used any of our builds. Put on one zero, their energies agreed within 0.13 meV per atom in nine of ten, but about one magnetic run in fifty ended in another state."}, "notes": ["A learned potential took the relaxation's first steps, and DFT finished it. No distortion of lower symmetry was looked for, except any that an order of spins or orbitals brings, so the crystal may be unstable against one.", "The hull is built from a list of measured and predicted phases of these elements, in the same method. Most of those were relaxed by a learned potential and then loosely by DFT, which in a few left the potential's cell as it was.", "In our tests the cohesive energies of 22 transition metals missed by 0.4 eV per atom on average, and a compound carries its elements' errors in proportion.", "The states at the Fermi level are averaged over about 0.1 eV.", "A label such as Fe1 counts that element's sites, in the structure's order.", "The formation energy is relative to bcc V, ferromagnetic bcc Fe and ferromagnetic fcc Ni.", "Our list of phases has no other structure of this formula, so none was compared.", "r²SCAN puts the magnetic metals Cr, Fe and Co too low in energy beside many of their compounds, so one that has been made can seem unstable, most of all where that element is among its competing phases. In our tests, the formation energies of CoSb, Co₂P, Zr₂Co, HfCo₂, FeGe, FeSi and Cr₃Si lay about 0.1 to 0.2 eV per atom above measured ones, but those of Pt's alloys with Cr or Fe (CrPt₃, FePt, FePt₃ and Fe₃Pt) lay about as far below.", "r²SCAN can give a metal moments that are too large, or that the real one lacks, and can choose the wrong order."], "values": {"formation_energy_eV_per_atom": -0.113, "energy_above_hull_meV_per_atom": 20, "cohesive_energy_eV_per_atom": 4.77, "band_gap_eV": 0.0, "states_at_fermi_level_per_eV_per_atom": 0.54, "unenhanced_sommerfeld_coefficient_mJ_per_K2_per_mol_of_atoms": 1.28, "density_g_per_cm3": 8.38, "volume_Å3_per_atom": 11.26, "magnetic_order": "ferrimagnetic", "kind_of_order_is_decided_in_this_method": true, "net_moment_μB_per_formula_unit": 15.77, "dimensions_of_bonding": 3, "is_polar": false, "nearest_neighbours_Å": {"Ni–Ni": 2.49, "Fe–Fe": 2.5, "V–Fe": 2.5}, "neighbours": {"V": "4 Fe at 2.50 Å and 8 Ni at 2.53 Å [cuboctahedron]", "Fe1": "2 Fe at 2.50 Å, 2 V at 2.50 Å and 8 Ni at 2.52 Å [cuboctahedron]", "Fe2": "1 V at 2.50 Å, 3 Fe (2 at 2.50 and 1 at 2.53 Å) and 8 Ni (6 at 2.52 and 2 at 2.53 Å) [cuboctahedron]", "Fe3": "4 Fe (3 at 2.50 and 1 at 2.53 Å) and 8 Ni (4 at 2.51 and 4 at 2.52 Å) [cuboctahedron]", "Ni1": "4 Ni (1 at 2.49, 2 at 2.51 and 1 at 2.52 Å), 6 Fe at 2.52 Å and 2 V at 2.53 Å [cuboctahedron]", "Ni2": "4 Ni (1 at 2.50 and 3 at 2.51 Å), 7 Fe (2 at 2.51, 4 at 2.52 and 1 at 2.53 Å) and 1 V at 2.53 Å [cuboctahedron]"}, "lowest_mixture_of_other_formulas": [{"formula": "FeNi", "space_group": "P4/mmm", "share_of_atoms": 0.6, "formation_energy_eV_per_atom": -0.105, "structure_is_from": "the Materials Project"}, {"formula": "VNi3", "space_group": "I4/mmm", "share_of_atoms": 0.267, "formation_energy_eV_per_atom": -0.223, "structure_is_from": "the Materials Project"}, {"formula": "VFe7", "space_group": "I4/mmm", "share_of_atoms": 0.133, "formation_energy_eV_per_atom": -0.08, "structure_is_from": "our own calculations"}], "energy_above_that_mixture_meV_per_atom": 20}, "structure": {"cell": {"a": 12.33, "b": 5.008, "c": 4.377, "beta": 90.48}, "sites": [["V", "2a", 0, 0, 0], ["Fe", "2b", 0, 0.5, 0], ["Fe", "4i", 0.1661, 0, 0.3331], ["Fe", "4i", 0.3338, 0, 0.6704], ["Ni", "4h", 0, 0.2518, 0.5], ["Ni", "8j", 0.1671, 0.2508, 0.831]], "relaxed_in": "r²SCAN", "before_relaxation": {"source": "a calculated one from the Alexandria database", "space_group": "C2/m", "cell": {"a": 12.355, "b": 5.005, "c": 4.407, "beta": 91.21}, "sites": [["V", "2a", 0, 0, 0], ["Fe", "2b", 0, 0.5, 0], ["Fe", "4i", 0.1659, 0, 0.3339], ["Fe", "4i", 0.3334, 0, 0.6686], ["Ni", "4h", 0, 0.2519, 0.5], ["Ni", "8j", 0.167, 0.2507, 0.8318]]}}, "run_times": {"relaxation_and_ground_state": ["The learned potential PET-OMat, first guess at the structure, which DFT may not use (12 atoms): 15 s on 4 vCPUs (Intel Xeon).", "r²SCAN single point (12 atoms, 75 k-points, spin-polarised): 52 s on 4 vCPUs (AMD EPYC).", "r²SCAN single point (12 atoms, 336 k-points, spin-polarised, light settings): 36 s on 16 vCPUs (AMD EPYC).", "r²SCAN relaxation, 3 runs (spin-polarised): from 28 s (12 atoms, 324 k-points, 6 steps) to 61 s (24 atoms, 135 k-points, 9 steps) on 16 vCPUs (AMD EPYC), summing to 2.1 min.", "r²SCAN single point (12 atoms, 336 k-points, light settings): 17 s on 4 vCPUs (AMD EPYC).", "r²SCAN single point, 47 runs (spin-polarised): from 11 s (12 atoms, 336 k-points, light settings) to 64 s (24 atoms, 320 k-points) on 16 vCPUs (AMD EPYC), summing to 19 min.", "r²SCAN single point with band energies, 2 runs (12 atoms, 640 k-points, bands at 209 k-points, spin-polarised): 33 to 40 s each on 16 vCPUs (AMD EPYC).", "Together these used 6.3 vCPU-hours."]}}